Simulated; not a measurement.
{"title": "On FeCl₂(10-14), one Fe atom takes 2 CO", "sort": "ligand addition", "process": "A model of a step in thermal atomic layer etching. Materials and reagents are varied systematically, so this pair needn't be a known or workable etch.", "surface": "FeCl₂(10-14). The reacting atom is one of the top Fe atoms, chosen for its low coordination. It starts with 5 Cl as neighbours, of which no Cl is terminal.", "notation": "Each energy is that of its equation's right side less the left, so it's negative where energy is released. What isn't in square brackets is a gas.", "series": [{"series": "On chlorides, heavier halides and chlorinated surfaces, a metal atom takes 2 CO", "what_changes": "the surface", "here": "FeCl₂(10-14)"}, {"series": "On the (10-14) face of a dichloride of the CdCl₂ type, a metal atom takes 2 CO", "what_changes": "the compound", "here": "FeCl₂"}, {"series": "On FeCl₂(10-14), one Fe atom takes 2 of a neutral base", "what_changes": "the ligand", "here": "CO"}, {"series": "On FeCl₂(10-14), one Fe atom takes one CO after another", "what_changes": "their number", "here": 2}], "method": {"slab": "The slab was cut from the crystal, at r²SCAN+rVV10's lattice, as a stoichiometric and nonpolar one whose ending the learned potential PET-MAD chose. Both its sides were relaxed in r²SCAN+rVV10 before its lowest atoms were held. Its ions start in high spin, all parallel. The searches for lower electronic states keep that order, and no Hubbard U is used. For this record DFT relaxed all but the 18 held atoms of the slab's 72 (Fe₂₄Cl₄₈), in a periodic cell of 12.71 by 12.71 Å at 68° (1.50 nm²) that is 27.5 Å high.", "dft": "Plane-wave PAW DFT in our DFT code, with a cutoff of 570 eV (around which the plane waves fade out), the Γ point alone, Gaussian smearing of 0.02 eV and a dipole correction. Each gas is one molecule in a box, at the same cutoff. Structures were converged on r²SCAN+rVV10's own forces, to 0.03 eV/Å unless a doubt says otherwise, by our optimiser, in which a learned potential only chooses the next point. Each energy is then a single point with a search for lower electronic states, magnetic ones included. The values in HSE06-D3(BJ), rev-vdW-DF2 and RPBE are such single points on r²SCAN+rVV10's structures, and not those methods' own minima or saddles. RPBE has no dispersion term, so can put a state that dispersion binds, as it does a large adsorbed molecule, far too high.", "search": "Each changed surface was searched with the potential PET-MAD-S 1.6, learned from r²SCAN without spin, with D3(BJ) added, in 288 to 576 relaxations from random starts, short hot dynamics, ligands placed anew and hops of anions. That potential was shown Mg in place of Fe, and Zn for the reacting atom, and in a second search Fe itself there, for low spin. The lowest forms were then annealed and ranked again by a second learned potential, for further starts. Only forms in which every ligand is whole and bonded to the reacting atom, and no other metal atom has moved by over 1.6 Å, were counted. Those counts include a deeper search, from new starts and with more moves of anions, for the surface with 2 CO on its Fe atom and the surface without its Fe atom and 2 Cl. The vacancy was also searched without the limit on moves, which gained 0.1 eV at most. More starts were then made from these states' forms and their relatives' (with other ligands, or more or fewer, on this slab or a like one), and most were first relaxed and ranked with a second learned potential. Such a start led DFT to the given form of [the surface with 2 CO on its Fe atom]. This record's counts and times leave out that ranking, and the starts that weren't kept. Molecules' shapes and spins were searched with the learned potential OrbMol-v2. DFT relaxed the lowest one or few of each, and its own lowest is given. A lower form may exist.", "crystal": "The bulk crystal is FeCl₂ in the space group C2/m, relaxed in r²SCAN+rVV10, with a 7×7×7 mesh of k-points. It starts as a ferromagnet, and its largest moment in μB ends at 3.7 in HSE06-D3(BJ), 3.6 in RPBE, 3.5 in rev-vdW-DF2 and 3.6 in r²SCAN+rVV10."}, "known_errors": ["This sort of step hasn't been checked against measurements on surfaces.", "A search with twice the effort and another seed led DFT to a form of one of the changed surfaces over 0.1 eV lower in 11 of 46 repeated cases (by up to 1.33 eV). Those repeats were made without any deeper search. On halides, slabs with 1.5 to 2.1 times the atoms changed 12 cases' energies by 0.076 eV on average (2.1% of their mean size), and by at most 0.22. VASP, on the same structures and where it found the same total moments, changed 26 cases' energies by 0.035 eV on average (1.3% of their mean size), and by at most 0.18. A finer k-mesh changed 24 cases' energies by 0.007 eV on average (0.2% of their mean size), and by at most 0.08.", "With two or more ligands on the atom, one search alone can miss a far lower form. ", "Molecules and crystals passed our check of the changes between like cases, against measured or tabulated enthalpies, which include the vibrations that these energies lack. r²SCAN+rVV10's mean errors, with their shares of the enthalpies' mean size, were 0.17 eV (5%) for 19 sublimations of halides, 0.10 eV (9%) for 13 gaseous dimers and adducts, 0.31 eV (33%) for 9 gas reactions that each exchange two to four F for Cl (half of it from InF₃ alone) and 0.33 eV (35%) for 4 reactions that form gaseous acetylacetonates. In the first two groups its values mostly lie above the enthalpies. On r²SCAN+rVV10's structures the four shares were 4, 8, 50 and 52% in HSE06-D3(BJ); 11, 10, 39 and 46% in rev-vdW-DF2; 43, 42, 41 and 53% in RPBE; 4, 5, 35 and 24% in ωB97M-V.", "Energies are electronic ones, extrapolated to no smearing, with no zero-point, thermal or entropy terms and no spin–orbit coupling. They hold for this slab and coverage, and the slab's size wasn't varied for this case.", "These are differences between minima. No barrier was calculated, nor any decomposition of the ligands, and each gas is the one written molecule, though some would condense or form larger ones."], "doubts": ["Some of these results are doubtful; see the notes after them."], "values": [{"quantity": "energy to take up the last ligand", "definition": "[the surface with 1 CO on its Fe atom] + CO → [the surface with 2 CO on its Fe atom]", "eV": {"r²SCAN+rVV10": -0.17, "HSE06-D3(BJ)": 0.38}}, {"quantity": "energy for the atom to leave with its ligands", "definition": "[the surface with 2 CO on its Fe atom] → [the surface without its Fe atom and 2 Cl] + FeCl₂(CO)₂", "eV": {"r²SCAN+rVV10": 1.36, "HSE06-D3(BJ)": 2.35}}, {"quantity": "energy for the atom to leave as its plain halide", "definition": "[the starting surface] → [the surface without its Fe atom and 2 Cl] + FeCl₂", "eV": {"r²SCAN+rVV10": 2.41, "HSE06-D3(BJ)": 3.52, "rev-vdW-DF2": 1.51, "RPBE": 0.19}, "agreement": "The 3 methods with dispersion agree on the sign, and span 2.01 eV, or 83% of r²SCAN+rVV10's value. RPBE, without dispersion, has the same sign as r²SCAN+rVV10."}, {"quantity": "energy of the whole removal from this site", "definition": "[the starting surface] + 2 CO → [the surface without its Fe atom and 2 Cl] + FeCl₂(CO)₂", "eV": {"r²SCAN+rVV10": 0.57, "HSE06-D3(BJ)": 2.31, "rev-vdW-DF2": -0.35, "RPBE": -1.16}, "agreement": "The 3 methods with dispersion disagree on the sign, and span 2.66 eV, at least twice the size of r²SCAN+rVV10's value. RPBE, without dispersion, has the opposite sign to r²SCAN+rVV10."}, {"quantity": "energy of the whole removal from the bulk crystal", "definition": "[one Fe atom's share of the bulk crystal] + 2 CO → FeCl₂(CO)₂", "eV": {"r²SCAN+rVV10": 0.32, "HSE06-D3(BJ)": 1.02, "rev-vdW-DF2": 0.02, "RPBE": -0.66}, "agreement": "The 3 methods with dispersion agree on the sign, and span 1.00 eV, at least twice the size of r²SCAN+rVV10's value. RPBE, without dispersion, has the opposite sign to r²SCAN+rVV10."}], "notes": ["For the surface with 1 CO on its Fe atom, a form whose total moment is 4 μB smaller lies only 0.11 eV higher in r²SCAN+rVV10. The other methods didn't calculate it.", "With 2 CO, a form with a ligand on a neighbouring atom may lie lower.", "For the surface with 2 CO on its Fe atom, a form whose total moment is 4 μB smaller lies only 0.07 eV higher in r²SCAN+rVV10. The other methods didn't calculate it.", "With 2 CO, 1 of the surface's own Cl has gone to a new site, and that state's energy includes this, on which the methods can differ much.", "In RPBE and rev-vdW-DF2 a slab has next to no gap where r²SCAN+rVV10 gives it one, so those values are less sure.", "HSE06-D3(BJ)'s values are less sure, since the program warned of the starting surface, the surface with 1 CO on its Fe atom, the surface with 2 CO on its Fe atom and the surface without its Fe atom and 2 Cl (dispersion reference change).", "D3's coefficients for Fe switch near these structures, by a step of about 0.16 eV for each such atom, so HSE06-D3(BJ)'s values, and any that build on them, are less sure."], "states": {"about": "All of these are r²SCAN+rVV10's, unless a key names another method. An atom's number is its place in the cell, and a bonded neighbour is any atom within about 1.3 times the sum of the covalent radii. Atoms' moments are Hirshfeld's. A slab's gap and edges are those of the whole thin slab at its k-points, surface states and underside included, so they aren't the material's own. Where a molecule has no bound empty level, its LUMO is a state of its box. The dipole is the whole cell's, and is positive where its positive end is on top. Numbers differ from state to state. Positions are those of the reacting atom, its ligands and their bonded neighbours, or of the atoms around a vacancy, with the vacuum along +z.", "each": [{"state": "the starting surface", "formula": "Fe₂₄Cl₄₈", "bonded_neighbours_Å": {"Fe22": "Cl62 2.31, Cl58 2.39, Cl61 2.39, Cl59 2.41, Cl60 2.60"}, "bonds_that_tie_it_to_the_surface_Å": {"Fe22": [2.31, 2.39, 2.39, 2.41, 2.6]}, "bader_charges_e": {"Fe22": 1.3}, "moments_muB": {"cell": 96.0, "Fe22": 3.62, "sizes on the other Fe": "3.60 to 3.62"}, "gap_eV": {"r²SCAN+rVV10": 0.73, "HSE06-D3(BJ)": 3.29}, "band_edges_from_the_vacuum_eV": {"r²SCAN+rVV10": {"highest_filled": -5.53, "lowest_empty": -4.8}, "HSE06-D3(BJ)": {"highest_filled": -7.01, "lowest_empty": -3.72}}, "dipole_e_Å": 0.0, "positions_Å": "Fe22 0.01 0.09 13.73; Cl58 -0.02 -0.10 11.35; Cl59 2.34 -0.48 13.88; Cl60 -0.56 -2.44 13.88; Cl61 0.69 2.32 14.27; Cl62 -2.22 0.36 14.27"}, {"state": "the surface with 1 CO on its Fe atom", "formula": "Fe₂₄COCl₄₈", "other_starts_relaxed_by_dft_lie_higher_by_eV": [0.11, 0.67], "bonded_neighbours_Å": {"Fe22": "C73 2.05, Cl62 2.34, Cl61 2.46, Cl59 2.46, Cl58 2.54, Cl60 2.59"}, "bonds_that_tie_it_to_the_surface_Å": {"Fe22": [2.34, 2.46, 2.46, 2.54, 2.59]}, "ligands'_bonds_to_metal_atoms_Å": ["CO: C73–Fe22 2.05"], "rise_from_its_starting_place_Å": 0.33, "bader_charges_e": {"Fe22": 1.34, "sum over the ligands": -0.06}, "moments_muB": {"cell": 96.0, "Fe22": 3.57, "sizes on the other Fe": "3.60 to 3.62"}, "gap_eV": {"r²SCAN+rVV10": 0.69, "HSE06-D3(BJ)": 3.09}, "dipole_e_Å": 0.17}, {"state": "the surface with 2 CO on its Fe atom", "formula": "Fe₂₄C₂O₂Cl₄₈", "other_starts_relaxed_by_dft_lie_higher_by_eV": [0.07, 0.18, 0.18, 0.44], "bonded_neighbours_Å": {"Fe22": "C73 1.98, C75 2.08, Cl62 2.39, Cl59 2.43, Cl58 2.52, Cl60 2.71"}, "bonds_that_tie_it_to_the_surface_Å": {"Fe22": [2.39, 2.43, 2.52, 2.71]}, "ligands'_bonds_to_metal_atoms_Å": ["CO: C73–Fe22 1.98", "CO: C75–Fe22 2.08"], "rise_from_its_starting_place_Å": 0.26, "bader_charges_e": {"Fe22": 1.3, "C73": 0.96, "C75": 1.12, "sum over the ligands": -0.24}, "moments_muB": {"cell": 96.0, "Fe22": 3.41, "sizes on the other Fe": "3.60 to 3.70"}, "gap_eV": {"r²SCAN+rVV10": 0.44, "HSE06-D3(BJ)": 2.3}, "band_edges_from_the_vacuum_eV": {"r²SCAN+rVV10": {"highest_filled": -5.67, "lowest_empty": -5.23}, "HSE06-D3(BJ)": {"highest_filled": -7.02, "lowest_empty": -4.72}}, "dipole_e_Å": -0.12, "positions_Å": "Fe22 0.14 0.07 13.99; Cl58 0.02 -0.15 11.48; Cl59 2.47 -0.62 13.88; Cl60 -0.59 -2.54 13.89; Cl62 -2.23 0.33 14.14; C73 0.39 2.03 13.95; O74 0.35 3.16 13.96; C75 0.13 -0.20 16.05; O76 -0.01 -0.43 17.14"}, {"state": "CO", "formula": "CO", "bader_charges_e": {"C1": 1.21}}, {"state": "the surface without its Fe atom and 2 Cl", "formula": "Fe₂₃Cl₄₆", "other_starts_relaxed_by_dft_lie_higher_by_eV": [0.99], "bonded_neighbours_Å": {"Cl57": "Fe23 2.36, Fe22 2.37", "Cl58": "Fe21 2.25, Fe22 2.45", "Cl59": "Fe14 2.23, Fe23 2.47", "Fe22": "Cl57 2.37, Cl58 2.45, Cl51 2.47, Cl47 2.47, Cl56 2.51, Cl45 2.57", "Fe23": "Cl57 2.36, Cl54 2.46, Cl51 2.47, Cl59 2.47, Cl43 2.53, Cl49 2.56", "Fe21": "Cl58 2.25, Cl63 2.27, Cl56 2.31, Cl55 2.32", "Fe14": "Cl59 2.23, Cl60 2.28, Cl43 2.31, Cl44 2.35"}, "moments_muB": {"cell": 92.0, "sizes on the other Fe": "3.52 to 3.66"}, "gap_eV": {"r²SCAN+rVV10": 0.65, "HSE06-D3(BJ)": 3.09}, "dipole_e_Å": 0.1, "positions_Å": "Fe14 1.84 9.20 13.54; Fe21 8.32 13.50 13.52; Fe22 7.15 11.31 11.53; Fe23 4.30 9.38 11.49; Cl57 4.81 11.68 11.45; Cl58 7.26 11.57 13.97; Cl59 4.03 9.35 13.95"}, {"state": "FeCl₂(CO)₂", "formula": "FeC₂O₂Cl₂", "other_starts_relaxed_by_dft_lie_higher_by_eV": [0.0], "bonded_neighbours_Å": {"Fe1": "C6 1.99, C4 1.99, Cl2 2.15, Cl3 2.15"}, "bader_charges_e": {"Fe1": 1.29, "Cl2": -0.56, "Cl3": -0.56, "C4": 1.06, "C6": 1.06}, "moments_muB": {"molecule": 4.0, "Fe1": 3.34, "Cl2": 0.31, "Cl3": 0.31}, "homo_lumo_gap_eV": {"r²SCAN+rVV10": 1.74, "HSE06-D3(BJ)": 3.35}, "positions_Å": "Fe1 8.86 8.55 8.18; Cl2 9.29 9.82 9.86; Cl3 8.80 9.13 6.12; C4 7.11 7.68 8.57; O5 6.07 7.28 8.77; C6 10.12 7.01 8.31; O7 10.92 6.21 8.35"}, {"state": "FeCl₂", "formula": "FeCl₂", "bonded_neighbours_Å": {"Fe1": "Cl2 2.11, Cl3 2.11"}, "bader_charges_e": {"Fe1": 1.21, "Cl3": -0.6}, "moments_muB": {"molecule": 4.0, "Fe1": 3.66, "Cl2": 0.17, "Cl3": 0.17}}]}, "notes_on_the_results": {"doubts": ["In the surface without its Fe atom and 2 Cl two Fe atoms are only 2.65 Å apart, against 3.41 at the start, so they may have bonded.", "Against the bulk crystal the vacancy costs 0.25 eV in r²SCAN+rVV10 but 1.29 in HSE06-D3(BJ), so its form may be peculiar to the former."]}, "run_times": ["r²SCAN+rVV10 relaxation in our DFT code, with the learned potential PET-MAD choosing the steps, 13 runs (69 to 76 atoms): 390 to 4,978 s each on 16 vCPUs (AMD EPYC, AMD EPYC 9755, Intel Xeon).", "r²SCAN+rVV10 single point in our DFT code, with a search for lower electronic states, 13 runs (69 to 76 atoms): 267 to 1,249 s each on 16 vCPUs (AMD EPYC, AMD EPYC 9755, Intel Xeon).", "search for low forms with the learned potential PET-MAD and D3(BJ), 9 runs (69 to 76 atoms): 405 to 1,303 s each on 16 vCPUs (AMD EPYC, Intel Xeon).", "search for low forms with the learned potential PET-MAD and D3(BJ) (72 atoms): 801 s on 32 vCPUs (Intel Xeon).", "rev-vdW-DF2 single point in our DFT code, with a search for lower electronic states, 5 runs (69 to 76 atoms): 114 to 561 s each on 16 vCPUs (AMD EPYC, AMD EPYC 9755, Intel Xeon).", "RPBE single point in our DFT code, with a search for lower electronic states, 5 runs (69 to 76 atoms): 156 to 460 s each on 16 vCPUs (AMD EPYC, AMD EPYC 9755).", "HSE06-D3(BJ) single point in our DFT code, with a search for lower electronic states, 3 runs (69 to 72 atoms): 55 to 69 s each on one H200.", "anneals by molecular dynamics, and relaxations with a learned potential, and not DFT, 4 runs (69 to 76 atoms): 86 to 121 s each on one shared H100.", "HSE06-D3(BJ) single point in our DFT code, with a search for lower electronic states, 2 runs (74 to 76 atoms): 68 to 72 s each on one H100.", "search for a molecule's low forms with the learned potential OrbMol-v2, 3 runs (3 to 7 atoms): 7 to 44 s each on 8 vCPUs (AMD EPYC).", "r²SCAN+rVV10 relaxation of a molecule in our DFT code, with the learned potential OrbMol-v2 choosing the steps, 4 runs (2 to 7 atoms): 11 to 353 s each on 16 vCPUs (AMD EPYC).", "r²SCAN+rVV10 single point of a molecule in our DFT code, with a search for lower electronic states, 2 runs (2 to 3 atoms): 36 to 71 s each on 8 vCPUs (AMD EPYC).", "rev-vdW-DF2 single point of a molecule in our DFT code, with a search for lower electronic states, 2 runs (2 to 3 atoms): 18 to 40 s each on 8 vCPUs (AMD EPYC).", "RPBE single point of a molecule in our DFT code, with a search for lower electronic states, 2 runs (2 to 3 atoms): 11 to 18 s each on 8 vCPUs (AMD EPYC).", "HSE06-D3(BJ) single point of a molecule in our DFT code, with a search for lower electronic states (2 atoms): 18 s on 8 vCPUs (AMD EPYC).", "ωB97M-V single point of a molecule in our DFT code, with a search for lower electronic states (2 atoms): 92 s on 8 vCPUs (AMD EPYC).", "r²SCAN+rVV10 single point of a molecule in our DFT code, with a search for lower electronic states, 2 runs (7 atoms): 115 to 249 s each on 16 vCPUs (Intel Xeon).", "rev-vdW-DF2 single point of a molecule in our DFT code, with a search for lower electronic states (7 atoms): 68 s on 16 vCPUs (Intel Xeon).", "RPBE single point of a molecule in our DFT code, with a search for lower electronic states (7 atoms): 43 s on 16 vCPUs (AMD EPYC).", "HSE06-D3(BJ) single point of a molecule in our DFT code, with a search for lower electronic states (7 atoms): 23 s on one H100.", "ωB97M-V single point of a molecule in our DFT code, with a search for lower electronic states, 2 runs (3 to 7 atoms): 23 to 24 s each on one H100.", "HSE06-D3(BJ) single point of a molecule in our DFT code, with a search for lower electronic states (3 atoms): 13 s on one H200.", "r²SCAN+rVV10 single point of the bulk crystal in our DFT code, with a search for lower electronic states (3 atoms): 26 s on 16 vCPUs (AMD EPYC).", "rev-vdW-DF2 single point of the bulk crystal in our DFT code, with a search for lower electronic states (3 atoms): 12 s on 16 vCPUs (AMD EPYC).", "RPBE single point of the bulk crystal in our DFT code, with a search for lower electronic states (3 atoms): 18 s on 16 vCPUs (AMD EPYC).", "HSE06-D3(BJ) single point of the bulk crystal in our DFT code, with a search for lower electronic states (3 atoms): 410 s on 16 vCPUs (AMD EPYC)."]}